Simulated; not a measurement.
{"formula": "Au2MnAl", "space_group": "Fm-3m", "property": "surface energy and work function", "of": {"face": "(1 1 1)", "termination": "half a plane of Mn, with Au at 0.92 Å beneath it as cut"}, "method": {"name": "r²SCAN on a slab", "program": "dft"}, "notes": ["The cut leaves half of one plane on each side, and a face that ends in a whole plane can have very different values.", "The cut breaks 22.8 Au–Mn (2.76 Å), 17.1 Au–Au (3.18 Å), 17.1 Mn–Al (3.18 Å) and 11.4 Au–Al (2.76 Å) bonds per nm², for the two new faces together.", "The slab is bare and stoichiometric. A learned potential (PET-OMat) chose its cut and starting positions, from which r²SCAN relaxed it.", "The values leave out spin–orbit coupling.", "The remaining notes are on the crystal's structure and ground state.", "r²SCAN can give a metal moments that are too large, or that the real one lacks, and can choose the wrong order."], "caution": "Some of these results are doubtful; see the notes after them.", "structure": {"cell": {"a": 6.366}, "sites": [["Au", "8c", 0.25, 0.25, 0.25], ["Mn", "4a", 0, 0, 0], ["Al", "4b", 0.5, 0.5, 0.5]], "relaxed_in": "r²SCAN", "starting_structure": "a calculated one from the Materials Project", "slab": {"atoms": 24, "thickness_A": 11.0, "surface_cell": {"a": 4.5, "b": 7.8, "gamma": 90.0}}}, "values": {"surface_energy_J_per_m2": null, "work_function_eV": null}, "ground_state": {"method": "r²SCAN", "program": "dft", "energy_above_hull_meV_per_atom": 16, "magnetic_order": "ferromagnetic"}, "notes_on_the_results": {"notes": ["More than 3.5 Å below the face, neighbouring atoms move 0.5 Å against each other as the slab relaxes, so it may no longer be a piece of this crystal. So its figures are unreliable, and none is given as a value."], "on_the_method": {"known_error": "None applies, since it gives no value."}}, "run_times": {"this_property": ["The learned potential PET-OMat, first guess at the structure, which DFT may not use (4 atoms): 9 s on 4 vCPUs (AMD EPYC).", "The learned potential PET-OMat, screening and relaxations of candidate slabs, 3 runs (at most 96 atoms): from 26 s (1 face) to 1.9 min (8 faces) on 16 vCPUs, summing to 2.9 min.", "r²SCAN relaxation in a fixed cell, 6 runs (spin-polarised, cell with vacuum): from 18 s (12 atoms, 64 k-points, 4 steps) to 3.7 min (32 atoms, 32 k-points, 5 steps) on 16 vCPUs (AMD EPYC), summing to 8.3 min.", "r²SCAN single point, 8 runs (spin-polarised): from 20 s (12 atoms, 144 k-points, cell with vacuum) to 3.0 min (32 atoms, 72 k-points, cell with vacuum) on 16 vCPUs (AMD EPYC), summing to 9.6 min.", "r²SCAN single point, 3 runs (4 atoms, spin-polarised): from 41 s (2,592 k-points) to 1.7 min (3,132 k-points) on 4 vCPUs (AMD EPYC), summing to 3.2 min.", "Together these used 5.8 vCPU-hours.", "These runs were for 6 cuts of its faces together."]}}